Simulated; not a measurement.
{"material": "amorphous In₇₇Zn₂₃ oxide", "family": "amorphous oxide semiconductors", "design": {"base": "In", "second": "Zn", "second_percent": 23, "third": null, "third_percent": 0, "fourth": null, "fourth_percent": 0}, "nominal_atomic_percent": {"In": 32.29, "O": 58.07, "Zn": 9.64}, "method": "The learned potential PET-MAD-S 1.6 cooled 6 melts of about 99 atoms (starting temperature 3100 to 3600 K) at 69 to 79 K/ps, with its pressure corrected to DFT's, to 45% of their starting temperature, and then to 300 K in a few ps. r²SCAN+rVV10 then relaxed each glass's atoms and volume at 0 K. Springs kept the hot anions from pairing. So fast a quench leaves more disorder than a real glass has, and the composition may really crystallise or unmix. VASP then calculated the cells in r²SCAN+rVV10 at one k-point, without spin. A cell counts as relaxed if no force is over 0.15 eV/Å. A learned potential proposes how the ions follow a strain or a field, and directions in which it slides are pinned. That can leave one cell's modulus a fifth too high. The moduli are Voigt's averages, an upper bound. Neighbours are counted within 1.32 times the cation's usual distance to its three nearest anions, and their means are over the cations. The mean bond length averages each kind of bond's median. The formation energy is from the elements' crystals and molecules, whose runs had their own cutoff and k-meshes, with no correction. The electrons' responses are plain r²SCAN's. ε∞ is from our DFT code, by perturbation theory on a 3×3×3 mesh, with the cells as VASP had relaxed them. The ions' part of κ is VASP's, with Born charges from a finite field at one k-point. The spectrum is VASP's, of independent electrons on a 3×3×3 mesh, with the empty bands raised by HSE06's shift. Tauc's line is fitted where α is 30,000 to 200,000 per cm, and no gap is given where it ends well below the cells' lowest transitions. The index is at 633 nm, from our DFT code's ε∞, with that spectrum's dispersion.", "check_against_measurements": {"summary": "Against measurements on dense films and bulk glasses of oxides and oxynitrides, this method's mean error, and its root-mean-square error in a change, were: density 1% low and 5% (45 cases); Young's modulus 18% low and 21% (29 cases); index 1% high and 3% (34 cases); dielectric constant κ 3% low and 37% (76 cases); Tauc gap 13% low and 23% (31 cases, and 1 with no value). Over amorphous materials of all sorts, they were 1% high and 2% for 50 bond lengths, and 1% high and 13% for 53 coordination numbers. No formation energy or thermal conductivity was compared. Those cases had ε∞ from VASP's finite field at one k-point, so the index and κ with our DFT code's ε∞ haven't been compared with measurements.", "properties": {"density": {"bar": "met", "least_change_taken_as_resolved": "12%"}, "Young's modulus": {"bar": "missed, with an error in a change of 21% (23% among films), against a bar of 11% and 64% for predicting no change", "least_change_taken_as_resolved": "26%"}, "refractive index": {"bar": "missed, with an error in a change of 4.1% among films, against a bar of 3.5% and 19% for predicting no change", "least_change_taken_as_resolved": "7%"}, "dielectric constant κ": {"bar": "missed, with an error in a change of 37% (45% among films), against a bar of 15% and 90% for predicting no change", "least_change_taken_as_resolved": "57%"}, "mean bond length": {"bar": "missed, with an error in a change of 2.7% among films, against a bar of 2% and 22% for predicting no change", "least_change_taken_as_resolved": "4%"}, "mean coordination number": {"bar": "missed, with an error in a change of 13% (15% among films), against a bar of 10% and 69% for predicting no change", "least_change_taken_as_resolved": "17%"}}}, "density_g_per_cm3": {"mean": 6.667, "standard_error": 0.038, "cells": 6}, "youngs_modulus_gpa": {"mean": 107.893, "standard_error": 4.372, "cells": 6}, "refractive_index": {"mean": 2.217, "standard_error": 0.006, "cells": 4}, "static_dielectric_constant": {"mean": 15.755, "standard_error": 0.402, "cells": 4}, "mean_coordination": {"mean": 5.261, "standard_error": 0.049, "cells": 6}, "mean_bond_length_angstrom": {"mean": 2.131, "standard_error": 0.004, "cells": 6}, "formation_energy_ev_per_atom": {"mean": -1.734, "standard_error": 0.005, "cells": 6}, "reuss_lower_bound_on_youngs_modulus_gpa": 98.125, "neighbours": {"In": {"O": {"number": 5.547, "median_distance_angstrom": 2.16}}, "O": {"In": {"number": 3.087, "median_distance_angstrom": 2.16}, "Zn": {"number": 0.71, "median_distance_angstrom": 2.004}}, "Zn": {"O": {"number": 4.298, "median_distance_angstrom": 2.004}}}, "notes_on_the_results": {"remarks": ["HSE06's highest filled and lowest empty levels at Γ, which may be a defect's, lie 1.85, 2.08, 1.92, 2.02 eV apart in the cells. It puts the six levels on each side of the gap 1.11 eV further apart, on average, than r²SCAN does.", "No Tauc gap is given, since the fitted line ends below the cells' lowest transitions.", "The cells' own indices are 2.210, 2.205, 2.224, 2.231, and those cells' mean density is 6.665 g/cm³.", "These cells' mean spectrum absorbs at the index's wavelength (α is about 2,000 cm⁻¹), so that figure is the real part."]}, "run_times": ["melt and quench on the learned potential PET-MAD-S 1.6, 4 runs (98 to 100 atoms): 2,101 to 3,809 s each on 16 vCPUs (AMD EPYC, Intel Xeon).", "r²SCAN response to a field in our DFT code, 4 runs (98 to 100 atoms): 29 to 35 s each on one H100."]}